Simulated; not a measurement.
{"formula": "AgZn2In2", "space_group": "P4/mbm", "property": "Bader charges", "method": {"name": "r²SCAN, with Bader's analysis of the density", "program": "our DFT code", "known_error": "In our tests on over 100 crystals, our DFT code's and VASP's mean charges of an element differed by 0.01 e in the median, and by about 0.3 e at most, in perchlorates, where our DFT code's match a calculation with all the electrons."}, "notes": ["A Bader charge is not an oxidation state: in a salt it's usually smaller, and in an alloy it also counts how the atoms share the space.", "Our own script averages the atoms' charges, and gives any maximum of the density on a bond between two like atoms of a non-metal or metalloid to those atoms.", "Electrons between the atoms, as in an electride, count as an atom's unless the density has a maximum there."], "structure": {"cell": {"a": 6.873, "c": 4.193}, "sites": [["Ag", "2a", 0, 0, 0], ["Zn", "4g", 0.1315, 0.6315, 0], ["In", "4h", 0.3257, 0.8257, 0.5]], "relaxed_in": "r²SCAN", "starting_structure": "a calculated one from the Alexandria database"}, "values": {"mean_charges_e": {"Ag": -0.31, "Zn": -0.07, "In": 0.23}, "mean_basin_volumes_Å3": {"Ag": 21.6, "Zn": 16.2, "In": 22.5}}, "ground_state": {"method": "r²SCAN", "program": "our DFT code", "energy_above_hull_meV_per_atom": 115, "magnetic_order": "none"}, "run_times": {"this_property": ["Our DFT code, r²SCAN single point with Bader charges (10 atoms, 400 k-points): 34 s on 4 vCPUs (Intel Xeon)."]}}